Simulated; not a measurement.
{"formula": "Cs2NaIrF6", "space_group": "R-3m", "property": "band gap", "method": {"name": "HSE06, without phonons or spin–orbit coupling, but for the values that name the coupling", "program": "dft", "known_error": "We have no test on such crystals, and in our tests on nine compounds of Pd, Pt or Ir without moments, none an oxide, fluoride or chloride, HSE06 missed the measured gap by 0.3 eV on average, either way."}, "notes": ["If this gap lies between the filled and the empty d levels of Ir, excitations within that shell can absorb light far below it.", "The change that spin–orbit coupling makes to the gap is from HSE06 made self-consistent with it.", "Coordinates of k are in the reciprocal axes of the conventional cell."], "structure": {"cell": {"a": 6.271, "c": 30.773}, "sites": [["Cs", "6c", 0, 0, 0.1277], ["Cs", "6c", 0, 0, 0.2846], ["Na", "6c", 0, 0, 0.4045], ["Ir", "3a", 0, 0, 0], ["Ir", "3b", 0, 0, 0.5], ["F", "18h", 0.1465, 0.8535, 0.4595], ["F", "18h", 0.1539, 0.8461, 0.0369]], "relaxed_in": "r²SCAN", "starting_structure": "a calculated one from the Open Quantum Materials Database"}, "values": {"band_gap_eV": 4.75, "gap_type": "direct", "valence_top_at": "zone-boundary point k = (0, 0.5, 1)", "conduction_bottom_at": "zone-boundary point k = (0, 0.5, 1)", "least_direct_gap_eV": 4.75, "band_gap_with_spin_orbit_eV": 4.42, "least_direct_gap_with_spin_orbit_eV": 4.42}, "ground_state": {"method": "r²SCAN", "program": "dft", "energy_above_hull_meV_per_atom": 0, "band_gap_eV": 3.1, "band_gap_with_spin_orbit_eV": 2.77, "magnetic_order": "none"}, "run_times": {"this_property": ["HSE06 single point with band energies, 2 runs (20 atoms): 11 s (16 k-points, bands at 1 k-point) and 26 s (25 k-points, bands at 4 k-points) on 16 vCPUs (Intel Xeon).", "HSE06+SOC single point with band energies (20 atoms, 16 k-points, bands at 1 k-point): 1.9 min on 32 vCPUs (Intel Xeon).", "Together these used 69 vCPU-minutes."]}}